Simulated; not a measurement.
{"formula": "TaSe3", "space_group": "P2_1/m", "property": "Bader charges", "method": {"name": "r²SCAN+rVV10, with Bader's analysis of the density", "program": "our DFT code", "known_error": "In our tests on over 100 crystals, our DFT code's and VASP's mean charges of an element differed by 0.01 e in the median, and by about 0.3 e at most, in perchlorates, where our DFT code's match a calculation with all the electrons."}, "notes": ["Sites are numbered by element in the order of the structure's list, and are given only where an element's atoms differ by 0.05 e or more.", "A Bader charge is not an oxidation state: in a salt it's usually smaller, and in an alloy it also counts how the atoms share the space.", "Our own script averages the atoms' charges, and gives any maximum of the density on a bond between two like atoms of a non-metal or metalloid to those atoms.", "Electrons between the atoms, as in an electride, count as an atom's unless the density has a maximum there.", "The values leave out spin–orbit coupling.", "The remaining notes are on the crystal's structure and ground state.", "A crystal with this formula and space group has been made, but this one began from another, predicted structure, and needn't have the same arrangement of atoms."], "values": {"mean_charges_e": {"Ta": 1.81, "Se": -0.6}, "charges_of_unlike_sites_e": {"Se1": -0.49, "Se2": -0.49, "Se3": -0.83}, "mean_basin_volumes_Å3": {"Ta": 13.1, "Se": 24.1}}, "structure": {"cell": {"a": 5.335, "b": 3.472, "c": 9.299, "beta": 97.97}, "sites": [["Ta", "2e", 0.2091, 0.25, 0.3313], ["Se", "2e", 0.0745, 0.25, 0.8285], ["Se", "2e", 0.5847, 0.25, 0.8291], ["Se", "2e", 0.7387, 0.25, 0.4533]], "relaxed_in": "r²SCAN+rVV10", "starting_structure": "a calculated one from the Alexandria database"}, "ground_state": {"method": "r²SCAN+rVV10", "program": "our DFT code", "energy_above_hull_meV_per_atom": 40, "magnetic_order": "none"}, "notes_on_the_results": {"notes": ["The remaining notes are on the crystal's structure and ground state.", "The crystal lies 40 meV per atom above another structure of this formula, one from the Materials Project in space group P2_1/m too but with its atoms arranged differently."]}, "run_times": {"this_property": ["Our DFT code, r²SCAN+rVV10 single point with Bader charges (8 atoms, 504 k-points): 14 s on 16 vCPUs (AMD EPYC)."]}}